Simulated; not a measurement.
{"formula": "Ca4ZnGa3", "space_group": "Pmm2", "property": "surface energy and work function", "of": {"face": "(1 0 0)", "terminations": ["Ca2ZnGa, with Ca2Ga2 at 2.03 Å beneath it as cut", "Ca2Ga2, with Ca2ZnGa at 2.03 Å beneath it as cut"]}, "method": {"name": "r²SCAN on a slab", "program": "dft", "known_error": "In our r²SCAN tests, work functions were 0.2 eV too low on average and up to 0.7 (37 faces of 16 crystals), and five elements' mean surface energies within 21% of measurement; compounds' are untested."}, "notes": ["The surface stress is rough: in our test on one face of a metal, it went from 0.8 to 1.9 N/m with the mesh and the thickness.", "The slab's two sides differ, so its energy and stress are their means, and any pair of numbers is in the order of the terminations.", "The slab is bare and stoichiometric. A learned potential (PET-OMat) chose its cut and starting positions, from which r²SCAN relaxed it, with its middle held. A reconstruction may have been missed, and no other thickness was tried."], "structure": {"cell": {"a": 4.058, "b": 4.434, "c": 11.458}, "sites": [["Ca", "1a", 0, 0, 0], ["Ca", "1b", 0, 0.5, 0.2904], ["Ca", "1c", 0.5, 0, 0.4987], ["Ca", "1d", 0.5, 0.5, 0.7903], ["Zn", "1a", 0, 0, 0.7021], ["Ga", "1b", 0, 0.5, 0.5823], ["Ga", "1c", 0.5, 0, 0.213], ["Ga", "1d", 0.5, 0.5, 0.077]], "relaxed_in": "r²SCAN", "starting_structure": "a calculated one from the Alexandria database", "slab": {"atoms": 24, "thickness_A": 12.2, "surface_cell": {"a": 4.43, "b": 11.46, "gamma": 90.0}}}, "values": {"mean_surface_energy_J_per_m2": 0.78, "work_function_eV": [2.73, 2.67], "mean_tensile_surface_stress_averaged_over_directions_N_per_m": -0.1, "outer_atoms_move_out_from_slab_middle_A": [{"Ca": -0.12, "Zn": -0.45, "Ga": -0.51}, {"Ca": -0.12, "Ga": -0.59}]}, "ground_state": {"method": "r²SCAN", "program": "dft", "energy_above_hull_meV_per_atom": 18, "magnetic_order": "none"}, "notes_on_the_results": {"notes": ["The cut breaks 17.7 Ca–Ga (3.13 to 3.18 Å), 7.9 Ca–Ca (3.84 to 3.85 Å) and 5.9 Ca–Zn (3.09 to 3.17 Å) bonds per nm², for the two new faces together."]}, "run_times": {"this_property": ["The learned potential PET-OMat, first guess at the structure, which DFT may not use (8 atoms): 11 s on 4 vCPUs (AMD EPYC).", "The learned potential PET-OMat, screening and relaxations of candidate slabs, 3 runs (at most 112 atoms): from 36 s (1 face) to 3.6 min (13 faces) on 16 vCPUs (AMD EPYC), summing to 5.0 min.", "r²SCAN relaxation in a fixed cell, 4 runs (cell with vacuum): from 7 s (8 atoms, 81 k-points, 3 steps) to 86 s (24 atoms, 36 k-points, 5 steps) on 16 vCPUs, summing to 2.5 min.", "r²SCAN single point, 2 runs (8 atoms, 182 k-points, cell with vacuum): 69 to 75 s each on 4 vCPUs (Intel Xeon).", "r²SCAN single point, 5 runs: from 12 s (8 atoms, 1,092 k-points) to 56 s (24 atoms, 65 k-points, cell with vacuum) on 16 vCPUs, summing to 2.5 min.", "Together these used 2.8 vCPU-hours.", "These runs were for 4 cuts of its faces together."]}}